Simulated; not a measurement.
{"formula": "BaSnSi3O9", "space_group": "P-6c2", "property": "vacancy", "of": {"defect": "Ba vacancy", "charge": 0}, "method": {"name": "r²SCAN supercell, relaxed in a fixed cell", "program": "dft", "known_error": "In 25 pure metals the vacancy's energy was 0.3 eV from the measured one on average and up to 1.1 eV off, and five vacancies other than O's in compounds with a gap were 0.2 to 1.1 eV too low; no alloy or metallic compound was checked, and of magnetic compounds only two oxides, whose O vacancies were 0.3 and 0.9 eV too high."}, "notes": ["It is in a supercell of 84 atoms that repeats every 11.7 Å.", "In the compound the chemical potential of Ba is at most its element's, and wherever it is lower, the vacancy costs less by as much.", "Only the neutral defect was calculated, though in a crystal with a gap a charged one may cost less.", "The values leave out spin–orbit coupling.", "The remaining notes are on the crystal's structure and ground state.", "The gap in r²SCAN is typically 20 to 30% too narrow, by our tests."], "caution": "Some of these results are doubtful; see the notes after them.", "structure": {"cell": {"a": 6.753, "c": 9.888}, "sites": [["Ba", "2a", 0, 0, 0], ["Sn", "2c", "1/3", "2/3", 0], ["Si", "6k", 0.4479, 0.0503, 0.25], ["O", "6k", 0.4173, 0.2774, 0.25], ["O", "12l", 0.0873, 0.41, 0.1144]], "relaxed_in": "r²SCAN", "starting_structure": "a measured one from the Crystallography Open Database"}, "values": {"formation_energy_with_its_atom_put_in_its_element_eV": 11.94, "the_same_with_no_atom_moved_eV": 12.32, "element_as": "bcc Ba (space group Im-3m)", "change_of_net_moment_muB": 2.0}, "ground_state": {"method": "r²SCAN", "program": "dft", "energy_above_hull_meV_per_atom": 0, "magnetic_order": "none"}, "notes_on_the_results": {"notes": ["Relaxing moves the nearest atoms: 6 O by 0.08 Å outwards.", "The crystal's gap in r²SCAN is 4.66 eV, and the vacancy leaves 2.0 holes in the valence band or near it.", "Many real oxides, nitrides and halides trap a hole on one or two anions beside a cation's vacancy, and a functional without exact exchange tends to spread it. So such a vacancy's empty levels may lie much deeper in the gap, and nothing here shows that it is a shallow acceptor.", "A learned potential (PET-OMat) gave DFT its first guess, and found no other low minimum by pushing the atoms around this vacancy. Four further starting structures for DFT had a new bond between two of the vacancy's anions. Those gave no clearly lower form."]}, "run_times": {"this_property": ["The learned potential PET-OMat, relaxations of a supercell with a vacancy (83 atoms, 1 defect position): 2.8 min on 16 vCPUs (AMD EPYC).", "r²SCAN relaxation in a fixed cell, 11 runs (9 k-points): from 27 s (83 atoms, 5 steps) to 89 s (83 atoms, 12 steps) on 16 vCPUs (AMD EPYC), summing to 11 min.", "r²SCAN single point, 22 runs (83 atoms, spin-polarised): from 32 s (16 k-points) to 84 s (9 k-points) on 16 vCPUs (AMD EPYC), summing to 22 min.", "r²SCAN single point, 2 runs (28 atoms): 16 s (3×3×3 k-mesh) and 19 s (48 k-points) on 4 vCPUs (AMD EPYC).", "Together these used 9.6 vCPU-hours.", "Its runs, timed or not, include those on the perfect crystal, but not any shared ones behind its element's energy."]}}